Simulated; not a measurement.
{"property": "segregation of a dopant, solute or vacancy to a planar fault", "host": "Ru", "host_structure": "hcp", "fault": "I2 stacking fault on (0 0 0 1)", "guest": "Sc on a site of Ru", "series": ["Guests on sites of Ru at the I2 stacking fault on (0 0 0 1) in hcp Ru"], "definition": "A segregation energy is that of the cell with the guest at a site, less that with it at the reference, 11.8 Å from the fault's middle. A negative one means that the fault binds the guest.", "method": "r²SCAN, with plane waves and PAW, in a fixed periodic cell of 144 sites, in which the faults lie 26 Å apart and the guest 9.4 Å from its images. The learned potential PET-MAD, which knows no charge, relaxed 15 starts, with the guest or its neighbours pushed off each site. r²SCAN relaxed every atom, from each ideal site, keeping each start's symmetry. The plane waves faded out smoothly about a cutoff of 450 eV, with Gaussian smearing of 0.2 eV, and energies are taken to zero width. It was relaxed on 4×4×1 k-points, and its energy is on 7×7×2. The DFT code's search for lower electronic states ran on each final structure, on the coarser mesh, and included magnetic ones. PBEsol and RPBE repeated the main sites as single points on r²SCAN's structures, at 360 and 360 eV. The structures were scaled by 0.996 for PBEsol and 1.011 for RPBE, which brings the pure host to that functional's own volume. There is no spin–orbit coupling, and no vibration or temperature. Neighbours are listed out to 3.22 Å, or to 1.22 times the nearest one's distance if that is more.", "known_errors": "No segregation energy has been checked directly. The changes that they imply in an intrinsic fault's energy missed their check against four measured alloys of Cu and Ag, with 5 to 10% of solute: all fell, as measured, but the median error was 75% (8 mJ/m²), and the three of Cu fell too far. Wider or longer cells, or denser k-meshes, moved the energies of ten substitutional solutes in nonmagnetic elemental metals by 0.005 eV (5%) on average, and at most by 0.02. Larger cells weren't tried in compounds. A search with three times the starts and no symmetry changed one of 13 cases drawn at random, none of them an interstitial, by over 0.01 eV. That was Ni in TiN, by 0.06, which can leave its site in several directions. A metal's expansion is an estimate, corrected by the finer mesh's stress and a guessed stiffness, and can differ by 0.05 Å from its relaxed structure's.", "segregation_energy_on_the_site_nearest_the_fault's_middle_eV": {"r2SCAN": -0.6, "PBEsol": -0.558, "RPBE": -0.555}, "sites": [{"height_ang": -1.11, "segregation_energy_eV": {"r2SCAN": -0.6, "PBEsol": -0.558, "RPBE": -0.555}, "r2SCAN": {"without_the_guest": {"stacking": "cubic", "neighbours_ang": "3 Ru at 2.643, 6 Ru at 2.704, 3 Ru at 2.720", "bader_charge_e": -0.01}, "neighbours_ang": "3 Ru at 2.747, 3 Ru at 2.757, 2 Ru at 2.786, 4 Ru at 2.791", "move_off_the_site_ang": 0.08, "bader_charge_e": 1.53, "segregation_on_the_coarser_mesh_eV": -0.592}}, {"height_ang": -3.25, "segregation_energy_eV": {"r2SCAN": -0.12, "PBEsol": -0.101, "RPBE": -0.109}, "r2SCAN": {"without_the_guest": {"stacking": "hexagonal", "neighbours_ang": "3 Ru at 2.627, 3 Ru at 2.643, 6 Ru at 2.704", "bader_charge_e": 0.01}, "neighbours_ang": "1 Ru at 2.707, 2 Ru at 2.715, 3 Ru at 2.736, 6 Ru at 2.741", "move_off_the_site_ang": 0.07, "bader_charge_e": 1.5, "segregation_on_the_coarser_mesh_eV": -0.131}}, {"height_ang": -5.36, "segregation_energy_eV": {"r2SCAN": 0.037}, "r2SCAN": {"without_the_guest": {"stacking": "hexagonal", "neighbours_ang": "3 Ru at 2.627, 3 Ru at 2.648, 6 Ru at 2.704", "bader_charge_e": 0.0}, "neighbours_ang": "3 Ru at 2.689, 3 Ru at 2.707, 6 Ru at 2.745", "move_off_the_site_ang": 0.01, "bader_charge_e": 1.49, "segregation_on_the_coarser_mesh_eV": 0.02}}, {"height_ang": -9.63, "segregation_energy_eV": {"r2SCAN": -0.019}, "r2SCAN": {"without_the_guest": {"stacking": "hexagonal", "neighbours_ang": "6 Ru at 2.643, 6 Ru at 2.704", "bader_charge_e": 0.0}, "neighbours_ang": "3 Ru at 2.705, 3 Ru at 2.709, 6 Ru at 2.745", "move_off_the_site_ang": 0.01, "bader_charge_e": 1.5, "segregation_on_the_coarser_mesh_eV": -0.025}}, {"height_ang": -11.76, "role": "the reference", "stands_at_eV": 0.0, "r2SCAN": {"without_the_guest": {"stacking": "hexagonal", "neighbours_ang": "6 Ru at 2.641, 6 Ru at 2.704", "bader_charge_e": 0.0}, "neighbours_ang": "3 Ru at 2.701, 3 Ru at 2.708, 6 Ru at 2.745", "move_off_the_site_ang": 0.01, "bader_charge_e": 1.49}}], "change_in_the_fault's_energy_for_each_percent_of_those_sites_mJ_per_m2": {"about": "It's an estimate for dilute guests spread at random, with no segregation. One part sums the energies on the 6 atomic planes of Ru nearest the fault, and is uncertain by about 2.9, from the reference alone. The other is from the fault's own stress, as each per cent changes the lattice by +0.122%, taken as alike along all axes.", "r2SCAN": -30.3, "its_parts": {"from_the_sites": -34.6}}, "relaxation_volume_at_the_reference_from_the_cell's_pressure_r2SCAN_ang3": 5.0, "clean_fault_r2SCAN": {"energy_mJ_per_m2": 661, "expansion_along_the_normal_ang": 0.08, "volume_for_each_site_ang3": 13.54}, "perfect_crystal_r2SCAN": {"space_group": "P6_3/mmc (194)", "unstrained_cell_to_which_the_indices_refer": {"a_ang": 2.704, "b_ang": 2.704, "c_ang": 4.263, "alpha": 90.0, "beta": 90.0, "gamma": 120.0}, "bulk_modulus_at_fixed_shape_and_sites_GPa": 338}, "structures_r2SCAN": {"about": "The atoms are those nearest the guest, in Å from it, with z along the fault's normal.", "cell_ang": [[8.113, -4.684, 0.0], [0.0, 9.368, 0.0], [-1.352, -0.781, 25.654]], "at_a_height_of_-1.11_ang": ["Sc 0.000 0.000 0.000", "Ru -1.353 -0.781 -2.258", "Ru 0.022 -1.621 2.218", "Ru -1.392 0.830 2.218", "Ru 0.014 1.586 -2.254", "Ru 1.380 -0.781 -2.254", "Ru 1.427 0.824 2.212", "Ru -1.401 -2.407 -0.075", "Ru -2.785 -0.010 -0.075", "Ru 1.385 2.422 -0.076", "Ru 2.790 -0.011 -0.076", "Ru 1.411 -2.406 -0.075", "Ru -1.379 2.425 -0.075", "Ru -2.652 -1.531 2.133", "Ru 2.691 -1.533 2.131", "Ru 0.018 3.097 2.131", "Ru 0.014 -3.093 -2.204", "Ru -2.671 1.559 -2.204", "Ru 2.702 1.560 -2.207", "Ru 0.013 0.008 -4.326", "Ru -1.345 -0.776 4.295", "Ru 0.011 1.571 4.296", "Ru 1.366 -0.776 4.296", "Ru -1.305 -3.877 2.157", "Ru -4.010 0.808 2.157", "Ru 1.348 -3.879 2.154", "Ru -2.685 3.107 2.154", "Ru -4.052 -2.339 -0.089", "Ru 0.005 4.685 -0.090", "Ru 4.059 -2.338 -0.090"], "at_the_reference": ["Sc 0.000 0.000 0.000", "Ru 1.376 0.794 2.184", "Ru 0.001 -1.589 2.184", "Ru -1.376 0.795 2.184", "Ru 1.370 0.791 -2.196", "Ru -0.003 -1.589 -2.194", "Ru -1.378 0.792 -2.194", "Ru -1.376 -2.373 -0.007", "Ru -2.743 -0.005 -0.007", "Ru 1.379 -2.374 -0.006", "Ru -1.367 2.381 -0.006", "Ru 1.368 2.381 -0.006", "Ru 2.746 -0.006 -0.006", "Ru 2.694 -1.557 2.120", "Ru -0.001 3.112 2.120", "Ru -2.696 -1.557 2.119", "Ru 2.689 -1.558 -2.132", "Ru -0.005 3.108 -2.132", "Ru -2.699 -1.558 -2.132", "Ru 0.002 0.001 4.247", "Ru -0.004 -0.002 -4.256", "Ru -1.349 -3.906 2.135", "Ru 1.349 -3.907 2.135", "Ru -4.057 0.785 2.135", "Ru -2.709 3.121 2.135", "Ru 2.704 3.119 -2.147", "Ru 4.053 0.782 -2.147", "Ru 1.346 -3.909 -2.147", "Ru -2.712 3.120 -2.147", "Ru 0.001 -4.681 -0.006"]}, "run_times": ["r²SCAN relaxation of the perfect crystal, in the DFT code (2 atoms): 19 s on 8 vCPUs (AMD EPYC).", "r²SCAN relaxation of a fault, with single points of it and of the perfect crystal, in the DFT code (12 atoms): 246 s on 16 vCPUs (AMD EPYC).", "a search of a guest's sites and forms on the learned potential PET-MAD (144 atoms): 37 s on 16 vCPUs (Intel Xeon).", "r²SCAN runs of the wide cell without a guest, in the DFT code, 2 runs (144 atoms): 122 to 395 s each on 16 vCPUs (AMD EPYC).", "r²SCAN relaxation and single point of a guest at one site, in the DFT code, 5 runs (144 atoms): 1,959 to 3,248 s each on 16 vCPUs (AMD EPYC).", "PBEsol search for the perfect crystal's volume, in the DFT code (2 atoms): 7 s on 8 vCPUs (AMD EPYC).", "PBEsol single points on r²SCAN's structures, in the DFT code, 3 runs (144 atoms): 771 to 902 s each on 16 vCPUs (AMD EPYC).", "RPBE search for the perfect crystal's volume, in the DFT code (2 atoms): 9 s on 8 vCPUs (AMD EPYC).", "RPBE single points on r²SCAN's structures, in the DFT code, 3 runs (144 atoms): 766 to 946 s each on 16 vCPUs (AMD EPYC)."]}